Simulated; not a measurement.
{"formula": "BaPbZn2F8", "space_group": "I-4", "property": "effective masses", "method": {"name": "r²SCAN without spin–orbit coupling or phonons, as the bare bands' conductivity masses, averaged over each edge's carriers at 300 K", "program": "The DFT code and BoltzTraP2 26.3.1"}, "notes": ["A carrier's mass is the harmonic mean over directions.", "The distance to the next band is the least at one k-point, among the states within 0.1 eV of the edge.", "Spin–orbit coupling on its heavy atoms can change the masses markedly.", "Coordinates of k are in the reciprocal axes of the conventional cell.", "The remaining notes are on the crystal's structure and ground state.", "Without spin–orbit coupling, the gap in r²SCAN of a halide of Tl or Pb is typically about 10% too narrow.", "With spin–orbit coupling a gap in r²SCAN is usually too narrow, so it needn't be nearer the real one than the gap without."], "caution": "Some of these results are doubtful; see the notes after them.", "values": {"electron_mass_mₑ": 0.81, "electron_masses_by_direction_mₑ": {"in the ab plane": 0.76, "along c": 0.95}, "electron_density_of_states_mass_mₑ": 0.79, "effective_density_of_conduction_states_at_300_K_per_cm3": 1.8e+19, "conduction_bottom_at": "zone-boundary point k = (0, 0, 1)", "distance_to_the_next_conduction_band_eV": 1.21, "hole_mass_mₑ": 3.8, "hole_masses_by_direction_mₑ": {"in the ab plane": 6.3, "along c": 2.1}, "hole_density_of_states_mass_mₑ": 10, "effective_density_of_valence_states_at_300_K_per_cm3": 8.1e+20, "valence_top_at": "zone-boundary point k = (0, 0, 1)", "distance_to_the_next_valence_band_eV": 0.76}, "structure": {"cell": {"a": 5.583, "c": 12.128}, "sites": [["Ba", "2a", 0, 0, 0], ["Pb", "2c", 0, 0.5, 0.25], ["Zn", "2b", 0, 0, 0.5], ["Zn", "2d", 0, 0.5, 0.75], ["F", "8g", 0.1461, 0.2496, 0.4147], ["F", "8g", 0.1639, 0.7463, 0.83]], "relaxed_in": "r²SCAN", "starting_structure": "a calculated one from the Alexandria database"}, "ground_state": {"method": "r²SCAN", "program": "dft", "energy_above_hull_meV_per_atom": 46, "magnetic_order": "none"}, "notes_on_the_results": {"on_the_method": {"known_error": "We have no test on bands as narrow as its holes', whose masses depend strongly on the functional, and whose real carriers often hop as small polarons."}}, "run_times": {"this_property": ["r²SCAN single point with band energies, 2 runs (12 atoms, 4×4×4 k-mesh): 7 s (bands at 1 k-point) and 19 s (bands at 49 k-points) on 4 vCPUs (AMD EPYC).", "r²SCAN single point with band energies, 4 runs (12 atoms, 4×4×4 k-mesh): from 7 s (bands at 282 k-points) to 21 s (bands at 320 k-points) on 16 vCPUs, summing to 46 s.", "BoltzTraP2, band interpolation and Boltzmann transport (12 atoms, 2 bands, 517 irreducible k-points): 6 s on 4 vCPUs (Intel Xeon).", "Together these used 14 vCPU-minutes."]}}